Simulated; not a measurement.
{"material": "Ru(0001) on SrO(001) (rock salt structure)", "family": "metal films on oxides and halides", "design": {"metal": "Ru(0001)", "substrate": "SrO(001)"}, "interface": "Ru(0001) on SrO(001) (rock salt structure)", "metal_structure": "hcp", "model": "A clean film on a clean face, at 0 K. It is strained to a common cell with at least six of its atoms to a layer, and never to a smaller one or a multiple of that, even where the two lattices match, so it usually meets the face at many different sites. The work of adhesion is the work to part them, or twice the metal's surface energy if that is less. The contact angle follows from it by the Young–Dupré equation.", "method": "r²SCAN+rVV10 with PAW at 450 eV, in the DFT code. The learned potential PET-MAD searched for the face's reconstruction and the film's placing, and DFT relaxed the lowest that it found, with the ceramic's lower half held and the film's outer layers rigid. There is no dipole correction. Each material's crystal and surface energy, and an insulator's band edges, were calculated once beforehand, and aren't among this design's timed runs.", "check_against_measurements": {"summary": "The work of adhesion was compared with published wetting, mostly read at second hand (Harding 1970, Ogino 1973, Li 1992, Gladkikh 2015, and others). Nearly all is of liquid drops, whose works were divided by 0.78, the median ratio of the liquids' measured tensions to the calculated surface energies. On 46 pairs, changes were 0.73 J/m² off, against 0.84 for predicting none, but changes of substrate alone were no better than predicting none, and Fe, Co and Ni on silica came out about 1 J/m² too low. So the least change is supported only for a change of metal. A single contact angle, fitted to all pairs, does better, at 0.60. Pairs that reacted in the laboratory were left out, though some are allowed here, such as Ti on MgO. The angle was not scored, and the height and the barrier are unchecked. Three pairs that were found later, on Y₂O₃ and BaTiO₃, were missed by 0.4 to 0.6 J/m², and leave those figures nearly as they are. Only 16 of the listed crystals were compared, so the rest are unchecked, as are films of Sb, Bi and compounds.", "properties": {"work of adhesion": {"bar": "missed, with an error in a change of 0.73 J/m² where at most 0.45 was allowed, and 73% of signs right where 80% were needed", "least_change_taken_as_resolved": "0.8 J/m²"}}, "failed": {"a work of adhesion's change between two substrates": "an error in a change of 0.68 J/m², against a bar of 0.45 and 0.60 for predicting no change"}}, "work_of_adhesion_J_per_m2": 0.94, "work_to_part_J_per_m2": 0.94, "work_to_part_before_sides_relax_J_per_m2": 1.41, "work_to_part_by_PET_MAD_J_per_m2": 0.65, "contact_angle_degrees": 135, "metal_surface_energy_J_per_m2": 3.24, "ceramic_surface_energy_mean_of_both_faces_J_per_m2": 0.76, "first_layer_above_highest_ceramic_atom_angstrom": 2.52, "first_layer_to_nearest_ceramic_atom": {"Ru–O": {"least_angstrom": 1.89, "mean_angstrom": 3.51}, "Ru–Sr": {"least_angstrom": 3.22, "mean_angstrom": 3.49}}, "area_angstrom2": 92.5, "film_principal_strains": [0.009, -0.029], "angle_as_laid_between_film_shortest_in_plane_bond_and_face_shortest_repeat_degrees": 5.2, "k_mesh": [3, 2, 1], "electron_barrier_with_HSE06_edges_eV": 3.0, "ceramic_HSE06_gap_on_its_mesh_eV": 4.79, "barrier_range_over_the_middle_atoms_eV": 0.62, "barrier_definition": "The bulk's HSE06 conduction edge, lined up on the electrostatic potential at the slab's middle atoms, less the slab's r²SCAN+rVV10 Fermi level. The range is the span of those atoms' line-ups. That span is between single sites of a thin, relaxed slab, and isn't the mean's error. In 101 test designs the innermost atoms alone moved the mean by at most about 0.25 eV.", "bulk_HSE06_and_r2SCAN_edges_seconds_on_16_CPUs": 6, "structure_relaxed_by_PET_MAD": {"cell_angstrom": [[3.635, 7.269, 0.0], [-10.904, 3.635, 0.0], [0.0, 0.0, 28.347]], "elements": ["O", "O", "O", "O", "O", "O", "O", "Sr", "Sr", "Sr", "Sr", "Sr", "Sr", "Sr", "O", "O", "O", "O", "O", "O", "O", "Sr", "Sr", "Sr", "Sr", "Sr", "Sr", "Sr", "O", "O", "O", "O", "O", "O", "O", "Sr", "Sr", "Sr", "Sr", "Sr", "Sr", "Sr", "O", "O", "O", "O", "O", "O", "O", "Sr", "Sr", "Sr", "Sr", "Sr", "Sr", "Sr", "Ru", "Ru", "Ru", "Ru", "Ru", "Ru", "Ru", "Ru", "Ru", "Ru", "Ru", "Ru", "Ru", "Ru", "Ru", "Ru", "Ru", "Ru", "Ru", "Ru", "Ru", "Ru", "Ru", "Ru", "Ru", "Ru", "Ru", "Ru", "Ru", "Ru", "Ru", "Ru", "Ru", "Ru", "Ru", "Ru", "Ru", "Ru", "Ru", "Ru", "Ru", "Ru", "Ru", "Ru", "Ru", "Ru", "Ru", "Ru", "Ru", "Ru", "Ru", "Ru", "Ru", "Ru", "Ru", "Ru", "Ru", "Ru", "Ru", "Ru"], "positions_angstrom": [[-5.452, 5.451, 5.555], [-5.452, 9.086, 5.555], [-1.817, 5.451, 5.555], [-1.817, 9.086, 5.555], [-9.087, 5.451, 5.555], [1.817, 5.451, 5.555], [-1.817, 1.817, 5.555], [-7.27, 3.634, 5.5], [-7.27, 7.269, 5.5], [-3.635, 3.634, 5.5], [-3.635, 7.269, 5.5], [-7.27, 10.904, 5.5], [-0.0, 3.634, 5.5], [-0.0, 7.269, 5.5], [-7.27, 3.635, 8.036], [-7.27, 7.27, 8.036], [-3.635, 3.635, 8.036], [-3.635, 7.27, 8.036], [0.0, 0.0, 8.036], [0.0, 3.635, 8.036], [0.0, 7.27, 8.036], [-5.452, 5.452, 8.036], [-5.452, 9.087, 8.036], [-1.817, 5.452, 8.036], [-5.452, 1.817, 8.036], [-9.087, 5.452, 8.036], [1.817, 5.452, 8.036], [-1.817, 1.817, 8.036], [-5.485, 5.423, 10.672], [-5.41, 9.118, 10.669], [-1.817, 5.45, 10.627], [-5.489, 1.846, 10.673], [-9.042, 5.424, 10.672], [1.821, 5.453, 10.626], [-1.816, 1.818, 10.632], [-7.266, 3.636, 10.59], [-7.276, 7.271, 10.643], [-3.634, 3.628, 10.648], [-3.624, 7.269, 10.645], [0.001, 0.006, 10.642], [-0.003, 3.64, 10.627], [0.005, 7.261, 10.627], [-7.246, 3.647, 13.742], [-7.264, 7.271, 13.085], [-3.655, 3.626, 13.093], [-3.622, 7.279, 13.088], [-10.869, 3.645, 13.079], [0.003, 3.642, 13.077], [0.005, 7.255, 13.076], [-5.366, 5.513, 13.293], [-5.531, 9.036, 13.286], [-1.8, 5.423, 13.268], [-1.731, 8.989, 13.321], [-9.162, 5.546, 13.315], [1.809, 5.479, 13.27], [-1.813, 1.812, 13.259], [-0.653, 6.624, 16.442], [0.565, 9.01, 16.496], [-2.138, 8.839, 16.503], [-4.768, 8.516, 16.475], [1.755, 11.422, 16.473], [-0.907, 11.19, 16.425], [-3.617, 10.899, 15.678], [-6.202, 10.702, 16.439], [-8.864, 10.485, 16.478], [0.329, 13.631, 16.456], [-2.338, 13.394, 16.483], [-4.942, 13.079, 16.5], [-7.662, 12.885, 16.492], [-3.807, 15.53, 16.462], [-6.448, 15.273, 16.455], [0.627, 7.466, 18.552], [1.837, 9.895, 18.564], [-0.838, 9.666, 18.559], [-3.507, 9.427, 18.585], [3.048, 12.322, 18.522], [0.379, 12.084, 18.529], [-2.302, 11.814, 18.537], [-4.932, 11.566, 18.562], [-7.608, 11.347, 18.557], [-2.038, 7.228, 18.549], [-1.066, 14.254, 18.568], [-3.735, 14.003, 18.574], [-6.399, 13.767, 18.564], [-6.159, 9.172, 18.538], [-5.199, 16.186, 18.532], [-0.652, 6.584, 20.719], [0.56, 9.007, 20.719], [-2.106, 8.765, 20.719], [-4.771, 8.522, 20.719], [1.771, 11.43, 20.719], [-0.894, 11.188, 20.719], [-3.56, 10.946, 20.719], [-6.225, 10.703, 20.719], [-8.891, 10.461, 20.719], [0.317, 13.611, 20.719], [-2.348, 13.369, 20.719], [-5.014, 13.126, 20.719], [-7.679, 12.884, 20.719], [-3.802, 15.55, 20.719], [-6.468, 15.307, 20.719], [0.64, 7.472, 22.847], [1.852, 9.896, 22.847], [-0.814, 9.653, 22.847], [-3.479, 9.411, 22.847], [3.063, 12.319, 22.847], [0.398, 12.076, 22.847], [-2.268, 11.834, 22.847], [-4.933, 11.592, 22.847], [-7.598, 11.35, 22.847], [-2.025, 7.23, 22.847], [-1.056, 14.257, 22.847], [-3.721, 14.015, 22.847], [-6.387, 13.773, 22.847], [-6.144, 9.169, 22.847], [-5.175, 16.196, 22.847]]}, "structure_relaxed_by_DFT": {"cell_angstrom": [[3.635, 7.269, 0.0], [-10.904, 3.635, 0.0], [0.0, 0.0, 28.347]], "elements": ["O", "O", "O", "O", "O", "O", "O", "Sr", "Sr", "Sr", "Sr", "Sr", "Sr", "Sr", "O", "O", "O", "O", "O", "O", "O", "Sr", "Sr", "Sr", "Sr", "Sr", "Sr", "Sr", "O", "O", "O", "O", "O", "O", "O", "Sr", "Sr", "Sr", "Sr", "Sr", "Sr", "Sr", "O", "O", "O", "O", "O", "O", "O", "Sr", "Sr", "Sr", "Sr", "Sr", "Sr", "Sr", "Ru", "Ru", "Ru", "Ru", "Ru", "Ru", "Ru", "Ru", "Ru", "Ru", "Ru", "Ru", "Ru", "Ru", "Ru", "Ru", "Ru", "Ru", "Ru", "Ru", "Ru", "Ru", "Ru", "Ru", "Ru", "Ru", "Ru", "Ru", "Ru", "Ru", "Ru", "Ru", "Ru", "Ru", "Ru", "Ru", "Ru", "Ru", "Ru", "Ru", "Ru", "Ru", "Ru", "Ru", "Ru", "Ru", "Ru", "Ru", "Ru", "Ru", "Ru", "Ru", "Ru", "Ru", "Ru", "Ru", "Ru", "Ru", "Ru", "Ru"], "positions_angstrom": [[-5.452, 5.451, 5.555], [-5.452, 9.086, 5.555], [-1.817, 5.451, 5.555], [-1.817, 9.086, 5.555], [-9.087, 5.451, 5.555], [1.817, 5.451, 5.555], [-1.817, 1.817, 5.555], [-7.27, 3.634, 5.5], [-7.27, 7.269, 5.5], [-3.635, 3.634, 5.5], [-3.635, 7.269, 5.5], [-7.27, 10.904, 5.5], [-0.0, 3.634, 5.5], [-0.0, 7.269, 5.5], [-7.27, 3.635, 8.036], [-7.27, 7.27, 8.036], [-3.635, 3.635, 8.036], [-3.635, 7.27, 8.036], [0.0, 0.0, 8.036], [0.0, 3.635, 8.036], [0.0, 7.27, 8.036], [-5.452, 5.452, 8.036], [-5.452, 9.087, 8.036], [-1.817, 5.452, 8.036], [-5.452, 1.817, 8.036], [-9.087, 5.452, 8.036], [1.817, 5.452, 8.036], [-1.817, 1.817, 8.036], [-5.486, 5.425, 10.688], [-5.409, 9.123, 10.686], [-1.818, 5.45, 10.64], [-5.492, 1.847, 10.688], [-9.041, 5.428, 10.685], [1.821, 5.459, 10.639], [-1.817, 1.819, 10.651], [-7.266, 3.638, 10.554], [-7.273, 7.276, 10.624], [-3.635, 3.631, 10.632], [-3.626, 7.27, 10.628], [0.004, 0.01, 10.629], [-0.002, 3.642, 10.606], [0.005, 7.265, 10.608], [-7.246, 3.653, 13.856], [-7.263, 7.293, 13.069], [-3.68, 3.629, 13.09], [-3.627, 7.267, 13.08], [-10.853, 3.655, 13.082], [0.008, 3.644, 13.063], [-0.006, 7.255, 13.068], [-5.359, 5.523, 13.255], [-5.537, 9.035, 13.254], [-1.798, 5.423, 13.221], [-1.734, 8.989, 13.269], [-9.159, 5.56, 13.266], [1.807, 5.484, 13.218], [-1.814, 1.817, 13.223], [-0.661, 6.616, 16.395], [0.567, 9.003, 16.444], [-2.134, 8.817, 16.462], [-4.773, 8.516, 16.429], [1.754, 11.425, 16.426], [-0.891, 11.175, 16.378], [-3.608, 10.917, 15.748], [-6.229, 10.698, 16.392], [-8.876, 10.462, 16.431], [0.328, 13.635, 16.398], [-2.36, 13.38, 16.437], [-4.973, 13.092, 16.462], [-7.685, 12.887, 16.44], [-3.818, 15.518, 16.405], [-6.459, 15.276, 16.409], [0.623, 7.461, 18.492], [1.829, 9.892, 18.507], [-0.841, 9.656, 18.508], [-3.509, 9.423, 18.528], [3.04, 12.314, 18.477], [0.379, 12.078, 18.466], [-2.3, 11.814, 18.493], [-4.937, 11.563, 18.503], [-7.62, 11.338, 18.488], [-2.041, 7.226, 18.483], [-1.077, 14.248, 18.491], [-3.738, 13.994, 18.523], [-6.402, 13.766, 18.498], [-6.158, 9.167, 18.484], [-5.199, 16.183, 18.48], [-0.658, 6.577, 20.624], [0.554, 9.0, 20.624], [-2.112, 8.758, 20.624], [-4.777, 8.516, 20.624], [1.766, 11.423, 20.624], [-0.9, 11.181, 20.624], [-3.565, 10.939, 20.624], [-6.231, 10.696, 20.624], [-8.896, 10.454, 20.624], [0.312, 13.604, 20.624], [-2.354, 13.362, 20.624], [-5.019, 13.12, 20.624], [-7.685, 12.877, 20.624], [-3.808, 15.543, 20.624], [-6.473, 15.3, 20.624], [0.635, 7.466, 22.752], [1.846, 9.889, 22.752], [-0.819, 9.646, 22.752], [-3.485, 9.404, 22.752], [3.058, 12.312, 22.752], [0.392, 12.07, 22.752], [-2.273, 11.827, 22.752], [-4.939, 11.585, 22.752], [-7.604, 11.342, 22.752], [-2.031, 7.223, 22.752], [-1.062, 14.25, 22.752], [-3.727, 14.008, 22.752], [-6.392, 13.766, 22.752], [-6.15, 9.162, 22.752], [-5.181, 16.189, 22.752]]}, "notes_on_the_results": {"warnings": ["The ceramic's highest atom, from which the height is taken, is one O that stands 0.70 Å higher than the top of the bare face. It needn't have risen alone."]}, "run_times": ["search of a film's placings with PET-MAD (116 atoms): 157 s on 16 vCPUs (AMD EPYC).", "r²SCAN+rVV10 relaxation of a slab, 5 runs (56 to 116 atoms): 29 to 803 s each on 16 vCPUs (AMD EPYC).", "r²SCAN+rVV10 levels of a slab (116 atoms): 110 s on 16 vCPUs (AMD EPYC)."]}